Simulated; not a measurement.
{"formula": "C7H15ClN2O4", "space_group": "P1", "property": "refractive index and optical absorption", "method": {"name": "r²SCAN+rVV10 by independent particles, moved to HSE06's gap, without excitons, local fields, phonons or spin–orbit coupling", "program": "dft", "known_error": "In our tests on three crystals of molecules or rare-gas atoms the refractive index was 6 to 9% too high, partly because their relaxed cells are denser than the measured ones."}, "notes": ["The onsets rest on HSE06's gap, which is too narrow in such crystals, and leave out excitons, which lower a real edge and so take back much of that error, or reverse it. In our two tests, that gap lay 0.3 and 0.4 eV above the measured edge of absorption.", "The remaining notes are on the crystal's structure and ground state.", "In a crystal of molecules, the gap in r²SCAN+rVV10 was typically 35 to 45% narrower than by G₀W₀ in our tests."], "caution": "The crystal's structure or ground state is in some doubt; see the notes after the results.", "structure": {"cell": {"a": 6.666, "b": 8.561, "c": 8.5, "alpha": 78.76, "beta": 84.92, "gamma": 81.86}, "sites": [["C", "1a", 0, 0, 0], ["C", "1a", 0.0147, 0.1749, 0.1984], ["C", "1a", 0.0719, 0.687, 0.7652], ["C", "1a", 0.0692, 0.0207, 0.3166], ["C", "1a", 0.195, 0.6404, 0.6171], ["C", "1a", 0.271, 0.3714, 0.8063], ["C", "1a", 0.3514, 0.492, 0.6665], ["C", "1a", 0.6133, 0.0554, 0.1954], ["C", "1a", 0.704, 0.1779, 0.0612], ["C", "1a", 0.7651, 0.9061, 0.245], ["C", "1a", 0.8973, 0.5229, 0.5536], ["C", "1a", 0.8965, 0.8588, 0.1014], ["C", "1a", 0.9566, 0.3675, 0.6688], ["C", "1a", 0.968, 0.5483, 0.8683], ["H", "1a", 0.0687, 0.2852, 0.6136], ["H", "1a", 0.13, 0.0468, 0.4223], ["H", "1a", 0.155, 0.2296, 0.1658], ["H", "1a", 0.1773, 0.7254, 0.8367], ["H", "1a", 0.1649, 0.977, 0.0042], ["H", "1a", 0.147, 0.5764, 0.4055], ["H", "1a", 0.1859, 0.9407, 0.2636], ["H", "1a", 0.2797, 0.7392, 0.5612], ["H", "1a", 0.3152, 0.3917, 0.9205], ["H", "1a", 0.3226, 0.2476, 0.7949], ["H", "1a", 0.4017, 0.4358, 0.5624], ["H", "1a", 0.4833, 0.5335, 0.705], ["H", "1a", 0.4842, 0.0151, 0.1515], ["H", "1a", 0.5571, 0.1093, 0.3001], ["H", "1a", 0.6522, 0.3002, 0.0782], ["H", "1a", 0.6577, 0.1642, 0.9452], ["H", "1a", 0.6824, 0.807, 0.3027], ["H", "1a", 0.7753, 0.5959, 0.6104], ["H", "1a", 0.8034, 0.5678, 0.8635], ["H", "1a", 0.7945, 0.8182, 0.0285], ["H", "1a", 0.8217, 0.3073, 0.7072], ["H", "1a", 0.834, 0.494, 0.4503], ["H", "1a", 0.8057, 0.9794, 0.4579], ["H", "1a", 0.9077, 0.2604, 0.254], ["H", "1a", 0.9571, 0.7893, 0.7291], ["H", "1a", 0.9587, 0.807, 0.4274], ["H", "1a", 0.9667, 0.0147, 0.8739], ["H", "1a", 1.0016, 0.5319, 0.9943], ["H", "1a", 0.9976, 0.2956, 0.9143], ["H", "1a", 1.0101, 0.757, 0.1418], ["O", "1a", 0.3215, 0.4537, 0.2333], ["O", "1a", 0.3117, 0.0416, 0.635], ["O", "1a", 0.3843, 0.7207, 0.223], ["O", "1a", 0.4701, 0.5971, -0.0049], ["O", "1a", 0.5119, 0.9588, 0.8596], ["O", "1a", 0.5819, 0.8296, 0.634], ["O", "1a", 0.6601, 0.5133, 0.2258], ["O", "1a", 0.6541, 0.0953, 0.6146], ["N", "1a", 0.0447, 0.3916, 0.8179], ["N", "1a", 0.0601, 0.6214, 0.4949], ["N", "1a", 0.8961, 0.9281, 0.3727], ["N", "1a", 0.9275, 0.1549, 0.0504], ["Cl", "1a", 0.4597, 0.5716, 0.1686], ["Cl", "1a", 0.5135, 0.9804, 0.6872]], "relaxed_in": "r²SCAN+rVV10", "starting_structure": "a measured one from the Crystallography Open Database"}, "values": {"refractive_index_at_long_wavelengths": 1.6, "electronic_permittivity": 2.57, "refractive_index_at_589_nm": 1.62, "birefringence_at_long_wavelengths": 0.007, "birefringence_at_589_nm": 0.007, "abbe_number": 76, "onset_of_direct_absorption_at_1_per_μm_eV": 7.2, "onset_above_band_gap_eV": 0.85, "onset_of_direct_absorption_at_10_per_μm_eV": 8.83, "direct_absorption_at_589_nm_per_μm": 0, "efficiency_of_an_ideal_solar_cell_0.5_μm_thick_by_direct_absorption_percent": 0.0}, "ground_state": {"method": "r²SCAN+rVV10", "program": "dft", "energy_above_hull_meV_per_atom": 457, "magnetic_order": "none"}, "notes_on_the_results": {"notes": ["Every transition is moved up by 1.12 eV, which makes the least direct gap 6.44 eV, as in HSE06. The band gap in HSE06 is 6.35 eV, and without phonons nothing is absorbed between the two.", "The transition across r²SCAN+rVV10's least direct gap, at Γ, is weak: its Kane energy 2|p|²/m is 0.03 eV, as a mean over polarisations. No transition at that point up to 3.0 eV higher has a mean Kane energy of 1 eV.", "Direct absorption that is under 1 per μm, but can still matter in a thick piece, begins at the least direct gap of 6.44 eV.", "Some polarisation reaches 1 per μm at 6.88 eV, and at 7.78 eV all of them do, a spread of 0.90 eV. The first polarisation lies at 40° from b and the last at 47° from b, 60° apart.", "The remaining notes are on the crystal's structure and ground state.", "The crystal's relaxation moved far from the starting structure.", "Its volume ends 6% smaller than in the measured structure from which it began. The calculation leaves out thermal and zero-point expansion."]}, "run_times": {"this_property": ["HSE06 single point with band energies (58 atoms, 12 k-points, bands at 6 k-points): 28 s on 16 vCPUs (AMD EPYC).", "r²SCAN+rVV10 single point with independent-particle optics (58 atoms, 45 k-points, 209 bands, k·p interpolation between the k-points): 52 s on 16 vCPUs (AMD EPYC).", "r²SCAN+rVV10 single point with independent-particle optics (58 atoms, 45 k-points, 1 k-point for the optics, 88 empty bands): 42 s on 16 vCPUs (AMD EPYC).", "Together these used 33 vCPU-minutes."]}}